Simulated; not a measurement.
{"formula": "BaZn2(PO4)2", "space_group": "R-3", "property": "effective masses", "method": {"name": "r²SCAN without spin–orbit coupling or phonons, as the bare bands' conductivity masses, averaged over each edge's carriers at 300 K", "program": "The DFT code and BoltzTraP2 26.3.1", "known_error": "In our tests against HSE06 with spin–orbit coupling, r²SCAN's mean masses were 8% off for the electrons of 12 semiconductors and 13% off for the holes of nine, which were mostly too light."}, "notes": ["A carrier's mass is the harmonic mean over directions.", "The distance to the next band is the least at one k-point, among the states within 0.1 eV of the edge.", "Coordinates of k are in the reciprocal axes of the conventional cell.", "The remaining notes are on the crystal's structure and ground state.", "The gap in r²SCAN is typically 20 to 30% too narrow, by our tests."], "caution": "Some of these results are doubtful; see the notes after them.", "values": {"electron_mass_mₑ": 0.48, "electron_masses_by_direction_mₑ": {"in the ab plane": 0.44, "along c": 0.6}, "electron_density_of_states_mass_mₑ": 0.48, "effective_density_of_conduction_states_at_300_K_per_cm3": 8.3e+18, "conduction_bottom_at": "Γ", "distance_to_the_next_conduction_band_eV": 2.7, "hole_mass_mₑ": 3.0, "hole_masses_by_direction_mₑ": {"in the ab plane": 2.2, "along c": 9.9}, "hole_density_of_states_mass_mₑ": 8.4, "effective_density_of_valence_states_at_300_K_per_cm3": 6.1e+20, "valence_top_at": "near k = (0.66, −0.32, 0.57)", "distance_to_the_next_valence_band_eV": 0.0}, "structure": {"cell": {"a": 4.861, "c": 23.201}, "sites": [["Ba", "3a", 0, 0, 0], ["Zn", "6c", 0, 0, 0.172], ["P", "6c", 0, 0, 0.4255], ["O", "6c", 0, 0, 0.3603], ["O", "18f", 0.013, 0.3093, 0.5525]], "relaxed_in": "r²SCAN", "starting_structure": "a calculated one from the Open Quantum Materials Database"}, "ground_state": {"method": "r²SCAN", "program": "dft", "energy_above_hull_meV_per_atom": 25, "magnetic_order": "none"}, "notes_on_the_results": {"notes": ["HSE06 puts the valence top at Γ, so the holes' masses may differ from these.", "The remaining notes are on the crystal's structure and ground state.", "The crystal lies 25 meV per atom above another structure of this formula, a measured one (COD 8104456) in space group P2_1/c."]}, "run_times": {"this_property": ["r²SCAN single point with band energies, 2 runs (13 atoms, 64 k-points): 4 s (bands at 1 k-point) and 9 s (bands at 68 k-points) on 4 vCPUs (Intel Xeon).", "r²SCAN single point with band energies, 4 runs (13 atoms, 64 k-points): from 9 s to 15 s (both of those: bands at 320 k-points) on 16 vCPUs (AMD EPYC), summing to 54 s.", "BoltzTraP2, band interpolation and Boltzmann transport (13 atoms, 5 bands, 581 irreducible k-points): 8 s on 4 vCPUs (AMD EPYC).", "Together these used 16 vCPU-minutes."]}}